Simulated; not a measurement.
{"formula": "Sc2Ni3Ge5", "space_group": "Cmc2_1", "property": "orbital make-up of the electronic states", "method": {"name": "r²SCAN, with Löwdin's projections of the states", "program": "our DFT code", "known_error": "In our tests on 61 crystals, our DFT code and VASP agreed within 0.05 eV on a centre and 1 point on a share nine times in ten, but another choice of orbitals often changes a share by 10 to 60% of itself, and typically moves a centre by 0.1 eV, or by 0.3 for an early metal's d and 0.7 for a metal's p."}, "notes": ["Our DFT code projects the states on free atoms' orbitals, made orthogonal by Löwdin's method, and our own script averages over energy, so counts and shares are approximate.", "A shell's centre is the mean energy of the middle 80% of its filled states, over all its element's atoms, and its marks are the means around their 10% and 90% points. Its count includes its share of the bonds, so a formally empty shell has one too.", "Energies are from the Fermi level, and states are counted down to −12 eV, or −17 for Sc 3d, Ge 4s and Ge 4p. A shell may have gaps between its marks, so its centre is a mean and needn't be a level. Weight in a distant band can pull a mark far out, and the centre too.", "Densities of states are of both spins, and are converged to about 5%, except beside narrow peaks and in dips. Those at the Fermi level are averaged over about 0.1 eV, so beside a steep edge they take in its tail.", "The rest of the states lies in shells that aren't named, such as most elements' outer s, or in no orbital, as between the atoms. Most metals' empty p shells aren't projected on, so their neighbours' counts and shares take in part of that weight.", "The d shell of Sc is wide enough to take in part of the neighbours' states, so its weight in the filled states and at the Fermi level can be too high."], "structure": {"cell": {"a": 3.975, "b": 23.248, "c": 6.544}, "sites": [["Sc", "4a", 0, 0.023, 0], ["Sc", "4a", 0, 0.3272, 0.0081], ["Ni", "4a", 0, 0.1048, 0.2655], ["Ni", "4a", 0, 0.2788, 0.4738], ["Ni", "4a", 0, 0.4472, 0.2225], ["Ge", "4a", 0, 0.0957, 0.632], ["Ge", "4a", 0, 0.2029, 0.1958], ["Ge", "4a", 0, 0.2139, 0.7731], ["Ge", "4a", 0, 0.3828, 0.5176], ["Ge", "4a", 0, 0.4533, 0.8373]], "relaxed_in": "r²SCAN", "starting_structure": "a calculated one from the Alexandria database"}, "values": {"filled_shells": {"Sc 3d": {"electrons_per_atom": 2.0, "centre_eV": -2.87, "lower_mark_eV": -7.8, "upper_mark_eV": -0.7}, "Ni 3d": {"electrons_per_atom": 8.9, "centre_eV": -2.86, "lower_mark_eV": -4.4, "upper_mark_eV": -1.7}, "Ge 4s": {"electrons_per_atom": 1.5, "centre_eV": -9.42, "lower_mark_eV": -12.1, "upper_mark_eV": -3.9}, "Ge 4p": {"electrons_per_atom": 2.9, "centre_eV": -4.24, "lower_mark_eV": -8.5, "upper_mark_eV": -1.4}}, "states_at_the_fermi_level_per_eV_per_atom": 0.34, "mean_states_per_eV_per_atom_in_ranges_from_the_fermi_level": {"−1.5 to 0 eV": 0.32, "−0.3 to 0 eV": 0.19, "0 to 0.3 eV": 0.54, "0 to 1.5 eV": 0.63}, "shares_at_the_fermi_level_percent": {"Ni 3d": 30, "Sc 3d": 28, "Ge 4p": 26, "Ge 4s": 10, "the rest": 5}, "states_at_the_fermi_level_per_eV_per_atom_of_its_element": {"Sc 3d": 0.47, "Ni 3d": 0.34, "Ge 4s": 0.07, "Ge 4p": 0.18}}, "ground_state": {"method": "r²SCAN", "program": "our DFT code", "energy_above_hull_meV_per_atom": 55, "magnetic_order": "none"}, "notes_on_the_results": {"notes": ["Within 1.5 eV of the Fermi level the density of states, per eV and atom and averaged over about 0.1 eV, is highest (0.72) at +1.30 eV. Within 1.5 eV of the Fermi level it is lowest (0.16) at −0.20 eV."]}, "run_times": {"this_property": ["Our DFT code, r²SCAN single point with density of states (20 atoms, 486 k-points, 2,890-point k-mesh for the density of states): 6.6 min on 16 vCPUs (Intel Xeon)."]}}